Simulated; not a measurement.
{"formula": "La4Au5Zn3", "space_group": "Pm", "property": "Mössbauer parameters", "of": {"nucleus": "197Au"}, "method": {"name": "r²SCAN", "program": "dft", "known_error": "Those of linear gold(I) were 11 to 38% too small, and those of square-planar gold(III) up to 1.9 mm/s off, most of all where the measured one is near zero."}, "notes": ["Spin–orbit coupling is left out, which can move the gradients at and beside Au. In our tests it moved some heavy elements' by next to nothing, and Bi's in Bi₂Se₃ by over half.", "The line was fitted to shifts from −1.47 to +2.45 mm/s, so one outside that range may be further off."], "values": {"sites": {"Au1": {"isomer_shift_mm_per_s": null, "quadrupole_splitting_mm_per_s": 4.34, "Vzz_1e21_V_per_m2": 40.9, "asymmetry": 0.01, "Vzz_axis": "at 87° to its shortest bond (to Zn)"}, "Au2": {"isomer_shift_mm_per_s": null, "quadrupole_splitting_mm_per_s": 3.3, "Vzz_1e21_V_per_m2": 30.4, "asymmetry": 0.37, "Vzz_axis": "at 86° to its shortest bond (to Zn)"}, "Au3": {"isomer_shift_mm_per_s": null, "quadrupole_splitting_mm_per_s": 3.49, "Vzz_1e21_V_per_m2": 32.3, "asymmetry": 0.32, "Vzz_axis": "at 84° to its shortest bond (to Au)"}, "Au4": {"isomer_shift_mm_per_s": null, "quadrupole_splitting_mm_per_s": 3.47, "Vzz_1e21_V_per_m2": 32.7, "asymmetry": 0.01, "Vzz_axis": "at 87° to its shortest bond (to Zn)"}, "Au5": {"isomer_shift_mm_per_s": null, "quadrupole_splitting_mm_per_s": 3.22, "Vzz_1e21_V_per_m2": 29.0, "asymmetry": 0.52, "Vzz_axis": "at 90° to its shortest bond (to Zn)"}}}, "structure": {"cell": {"a": 7.418, "b": 4.648, "c": 8.076, "beta": 90.5}, "sites": [["La", "1a", 0, 0, 0], ["La", "1a", 0.4975, 0, 0.0554], ["La", "1b", 0.0065, 0.5, 0.5466], ["La", "1b", 0.5108, 0.5, 0.4952], ["Au", "1a", 0.2332, 0, 0.3613], ["Au", "1a", 0.7165, 0, 0.7068], ["Au", "1a", 0.7838, 0, 0.3638], ["Au", "1b", 0.2804, 0.5, 0.859], ["Au", "1b", 0.7805, 0.5, 0.1681], ["Zn", "1a", 0.2986, 0, 0.6937], ["Zn", "1b", 0.215, 0.5, 0.1916], ["Zn", "1b", 0.7009, 0.5, 0.8513]], "relaxed_in": "r²SCAN", "starting_structure": "a guess, made by putting other elements into another crystal's structure, and relaxing or resizing it with learned potentials"}, "ground_state": {"method": "r²SCAN", "program": "dft", "energy_above_hull_meV_per_atom": 7, "magnetic_order": "none"}, "notes_on_the_results": {"notes": ["The parameters are for atoms at rest. Velocities are for the γ ray of 77.3 keV. The splitting has the sign of eQVzz, for the ground level's tabulated quadrupole moment Q of +547 mb (Stone, IAEA, INDC(NDS)-0833, 2021). A site's number counts its element's sites in the structure's order.", "At Au1 the isomer shift comes out as +5.51 mm/s.", "At Au2 the isomer shift comes out as +5.32 mm/s.", "At Au3 the isomer shift comes out as +5.45 mm/s.", "At Au4 the isomer shift comes out as +5.27 mm/s.", "At Au5 the isomer shift comes out as +5.57 mm/s.", "By Löwdin's projections in the DFT code, Au1's d orbitals hold 9.63 electrons, and dxy + dx²−y² − (dxz + dyz)/2 − dz² is −0.02, with z along the axis of Vzz; Au3's d orbitals hold 9.64 electrons, and dxy + dx²−y² − (dxz + dyz)/2 − dz² is −0.01, with z along the axis of Vzz; Au4's d orbitals hold 9.63 electrons, and dxy + dx²−y² − (dxz + dyz)/2 − dz² is −0.01, with z along the axis of Vzz. These counts move charge from anions to cations, so they compare only between sites with like neighbours, and to about 0.03 electron. A positive imbalance makes Vzz more positive, but uneven p orbitals, which aren't counted, often outweigh it.", "The isomer shift is against a source in Pt, from the density at the nucleus by a straight line that is fitted to the measured shifts of 12 sites. It misses those by nearly a fifth of their range, so the shift isn't given as a value."]}, "run_times": {"this_property": ["r²SCAN single point with electric field gradients (12 atoms, 672 k-points): 46 s on 16 vCPUs (Intel Xeon).", "r²SCAN single point with electric field gradients on a coarser k-mesh as a check (12 atoms, 320 k-points): 2.6 min on 4 vCPUs (Intel Xeon).", "r²SCAN single point (12 atoms, 320 k-points): 48 s on 16 vCPUs (AMD EPYC).", "Together these used 35 vCPU-minutes."]}}